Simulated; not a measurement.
{"formula": "SrLaCuGaO5", "space_group": "Cc", "property": "orbital make-up of the electronic states", "method": {"name": "r²SCAN+U (U = 3 eV on Cu), with Löwdin's projections of the states", "program": "our DFT code", "known_error": "In our tests on eleven compounds of Cr to Ni, VASP's U, which acts on other orbitals than our DFT code's, gave the d states 1 to 9 points more of the valence edge, in one made the lowest empty state another band's, and moved the d states' centre up by up to 0.4 eV and the anion's p down by up to 0.6 in the five where those were compared, while another choice of orbitals often changes a share by 10 to 60% of itself."}, "notes": ["Our DFT code projects the states on free atoms' orbitals, made orthogonal by Löwdin's method, and our own script averages over energy, so counts and shares are approximate.", "A shell's centre is the mean energy of the middle 80% of its filled states, over all its element's atoms, and its marks are the means around their 10% and 90% points. Its count includes its share of the bonds, so a formally empty shell has one too.", "What a shell has below the lowest energy that is counted, as in the 2s bands of N, O and F, is left out, so its count can be short.", "Energies are from the valence-band top, and states are counted down to −12 eV, or −17 for Ga 4s. A shell may have gaps between its marks, so its centre is a mean and needn't be a level. Weight in a distant band can pull a mark far out, and the centre too.", "The U lowers the filled states of the shell that it acts on and raises the empty ones, so these figures depend on its size.", "The shares of the highest filled and the lowest empty state are means over any states that are degenerate with them. Those within 0.3 eV can differ, since a flatter band nearby can outweigh that state.", "The rest of the states lies in shells that aren't named, such as most elements' outer s, or in no orbital, as between the atoms. Most metals' empty p shells aren't projected on, so their neighbours' counts and shares take in part of that weight.", "The empty d shell of Sr is projected on for the shares, and not for the counts.", "The d shells of Sr and La are wide enough to take in part of the neighbours' states, so their weight in the filled states can be too high.", "The f shell of La is empty in the free atom, so its count is mixed in from other states, and its weight in the filled states depends much on the projection.", "The remaining notes are on the crystal's structure and ground state.", "In our tests on ten oxides and oxychlorides of divalent Cu, the gap in r²SCAN with a U missed measured ones by 0.4 eV on average, and was from 1.0 too narrow to 0.4 too wide.", "r²SCAN+U can choose the wrong magnetic order, or give one to a crystal that really has none."], "caution": "The crystal's structure or ground state is in some doubt; see the notes after the results.", "values": {"filled_shells": {"La 5d": {"electrons_per_atom": 1.1, "centre_eV": -3.29, "lower_mark_eV": -5.4, "upper_mark_eV": -1.6}, "La 4f": {"electrons_per_atom": 0.2, "centre_eV": -2.38, "lower_mark_eV": -4.7, "upper_mark_eV": -1.2}, "Cu 3d": {"electrons_per_atom": 9.2, "centre_eV": -3.58, "lower_mark_eV": -5.5, "upper_mark_eV": -1.3}, "Ga 4s": {"electrons_per_atom": 0.5, "centre_eV": -6.16, "lower_mark_eV": -8.0, "upper_mark_eV": -4.2}, "Ga 4p": {"electrons_per_atom": 0.8, "centre_eV": -3.85, "lower_mark_eV": -5.2, "upper_mark_eV": -2.3}, "O 2p": {"electrons_per_atom": 5.0, "centre_eV": -2.74, "lower_mark_eV": -5.3, "upper_mark_eV": -1.2}}, "shares_within_0.3_eV_of_the_valence_band_top_percent": {"O 2p": 70, "Cu 3d": 24, "La 5d": 1, "La 4f": 1, "the rest": 4}, "shares_within_0.3_eV_of_the_conduction_band_bottom_percent": {"Cu 3d": 66, "O 2p": 20, "La 5d": 1, "La 4f": 1, "the rest": 11}, "shares_of_the_highest_filled_state_percent": {"O 2p": 74, "Cu 3d": 22, "La 4f": 1, "La 5d": 1, "the rest": 3}, "shares_of_the_lowest_empty_state_percent": {"Cu 3d": 68, "O 2p": 17, "La 5d": 1, "La 4f": 1, "the rest": 13}}, "structure": {"cell": {"a": 17.327, "b": 5.557, "c": 5.352, "beta": 107.68}, "sites": [["Sr", "4a", 0, 0.2343, 0], ["La", "4a", 0.2144, 0.267, 0.2107], ["Cu", "4a", 0.1062, 0.2482, 0.6058], ["Ga", "4a", 0.3614, 0.1829, 0.822], ["O", "4a", 0.1111, 0.4947, 0.3562], ["O", "4a", 0.1222, 0.001, 0.8731], ["O", "4a", 0.2633, 0.318, 0.7993], ["O", "4a", 0.3544, 0.1266, 0.4642], ["O", "4a", 0.4621, 0.2948, 0.9829]], "relaxed_in": "r²SCAN+U (U = 3 eV on Cu)", "starting_structure": "a calculated one from the Materials Project"}, "ground_state": {"method": "r²SCAN+U", "program": "our DFT code", "energy_above_hull_meV_per_atom": 3, "magnetic_order": "antiferromagnetic"}, "notes_on_the_results": {"notes": ["The remaining notes are on the crystal's structure and ground state.", "The electrons with a U may settle in several states, and this is the lowest that a search found in this cell."]}, "run_times": {"this_property": ["Our DFT code, r²SCAN+U single point with density of states, 2 runs (18 atoms, 5×5×5 k-mesh, 11×11×11 k-mesh for the density of states, spin-polarised): 7.1 to 7.7 min each on 16 vCPUs (AMD EPYC).", "Of these, the runs added for the analysis of the shells (methods run: r²SCAN+U) used 2.1 vCPU-hours.", "Of these, the runs added for the analysis of the band edges (methods run: r²SCAN+U) used 1.9 vCPU-hours.", "A calculation may also rest on runs that weren't added for it."]}}